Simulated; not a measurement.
{"formula": "Y4N2S3", "space_group": "Pnnm", "property": "orbital make-up of the electronic states", "method": {"name": "r²SCAN, with Löwdin's projections of the states", "program": "our DFT code", "known_error": "In our tests on 61 crystals, our DFT code and VASP agreed within 0.05 eV on a centre and 1 point on a share nine times in ten, but another choice of orbitals often changes a share by 10 to 60% of itself, and typically moves a centre by 0.1 eV, or by 0.3 for an early metal's d and 0.7 for a metal's p."}, "notes": ["Our DFT code projects the states on free atoms' orbitals, made orthogonal by Löwdin's method, and our own script averages over energy, so counts and shares are approximate.", "A shell's centre is the mean energy of the middle 80% of its filled states, over all its element's atoms, and its marks are the means around their 10% and 90% points. Its count includes its share of the bonds, so a formally empty shell has one too.", "What a shell has below the lowest energy that is counted, as in the 2s bands of N, O and F, is left out, so its count can be short.", "Energies are from the valence-band top, and states are counted down to −12 eV. A shell may have gaps between its marks, so its centre is a mean and needn't be a level. Weight in a distant band can pull a mark far out, and the centre too.", "The shares of the highest filled and the lowest empty state are means over any states that are degenerate with them. Those within 0.3 eV can differ, since a flatter band nearby can outweigh that state.", "The rest of the states lies in shells that aren't named, such as most elements' outer s, or in no orbital, as between the atoms. Most metals' empty p shells aren't projected on, so their neighbours' counts and shares take in part of that weight.", "The d shell of Y is wide enough to take in part of the neighbours' states, so its weight in the filled states can be too high.", "The remaining notes are on the crystal's structure and ground state.", "The gap in r²SCAN is typically 20 to 30% too narrow, by our tests."], "structure": {"cell": {"a": 6.567, "b": 14.654, "c": 3.807}, "sites": [["Y", "4g", 0.213, 0.4366, 0], ["Y", "4g", 0.2849, 0.1552, 0], ["N", "4g", 0.1231, 0.5835, 0], ["S", "2a", 0, 0, 0], ["S", "4g", 0.2974, 0.7972, 0]], "relaxed_in": "r²SCAN", "starting_structure": "a calculated one from the Materials Project"}, "values": {"filled_shells": {"Y 4d": {"electrons_per_atom": 1.5, "centre_eV": -2.29, "lower_mark_eV": -5.6, "upper_mark_eV": -0.8}, "N 2p": {"electrons_per_atom": 4.1, "centre_eV": -1.31, "lower_mark_eV": -2.8, "upper_mark_eV": -0.4}, "S 3p": {"electrons_per_atom": 4.8, "centre_eV": -2.54, "lower_mark_eV": -3.6, "upper_mark_eV": -1.0}}, "shares_within_0.3_eV_of_the_valence_band_top_percent": {"N 2p": 76, "Y 4d": 11, "S 3p": 10, "the rest": 4}, "shares_within_0.3_eV_of_the_conduction_band_bottom_percent": {"Y 4d": 78, "S 3p": 9, "N 2p": 4, "the rest": 9}, "shares_of_the_highest_filled_state_percent": {"N 2p": 78, "S 3p": 11, "Y 4d": 7, "the rest": 4}, "shares_of_the_lowest_empty_state_percent": {"Y 4d": 79, "S 3p": 8, "N 2p": 4, "the rest": 9}}, "ground_state": {"method": "r²SCAN", "program": "our DFT code", "energy_above_hull_meV_per_atom": 42, "magnetic_order": "none"}, "notes_on_the_results": {"notes": ["The remaining notes are on the crystal's structure and ground state.", "The crystal lies 42 meV per atom above another structure of this formula, one from the Materials Project in space group C2/m."]}, "run_times": {"this_property": ["Our DFT code, r²SCAN single point with density of states (18 atoms, 84 k-points, 540-point k-mesh for the density of states): 26 s on 16 vCPUs (AMD EPYC)."]}}